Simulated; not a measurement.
{"formula": "KCuS", "space_group": "Pnma", "property": "point defect", "of": {"defect": "interstitial S"}, "method": {"name": "DD-RSH-CAM supercell at one k-point, with the atoms held where r²SCAN+rVV10 left them after a search in PBEsol, and corrected for its size", "program": "VASP 6.6.1, with our DFT code for the band gap and the permittivities, and pydefect 0.10.1 for the correction"}, "notes": ["Charges from 0 to −2 were calculated, in a supercell of 48 atoms whose images lie 12.1 Å apart. There, at one mean-value k-point, away from Γ, VASP relaxed nine defect structures with PBEsol, and then, with r²SCAN+rVV10, the best at each charge that the defect held. A relaxation stops, often at its first step in the second functional, once it is predicted to gain under 4 meV more in the first or 8 meV in the second, and that gain is counted. One that runs out of steps may have up to 50 meV left. The size correction (after Kumagai and Oba) uses a static permittivity of 5.1 to 6.7 by axis.", "Each charge's spin was chosen at a k-point that splits degenerate levels, and in PBEsol unless another came close there, so a higher one may be the true one. Only its likeliest places were calculated, so a lower one may have been missed. Only the nearest neighbours are listed, so longer bonds may be left out.", "The remaining notes are on the crystal's structure and ground state.", "A real form can lie above another if it is made at high pressure or temperature. DFT can also misrank two forms, as r²SCAN puts rutile above anatase, and hcp Co above bcc.", "r²SCAN+rVV10 puts Cu's and Ag's filled d levels too high, so such a compound's gap is typically 0.6 to 1.1 eV too narrow, and can close."], "caution": "Some of these results are doubtful; see the notes after them.", "structure": {"cell": {"a": 10.629, "b": 5.224, "c": 6.179}, "sites": [["K", "4c", 0.1556, 0.25, 0.4791], ["Cu", "4a", 0, 0, 0], ["S", "4c", 0.4114, 0.25, 0.7278]], "relaxed_in": "r²SCAN+rVV10", "starting_structure": "a calculated one from the Materials Project"}, "values": {"host_band_gap_eV": 4.66, "stable_charges": [0, -1, -2], "further_charges_may_be_stable": true, "transition_levels": [{"charges": "0/-1", "above_valence_band_eV": 2.1, "below_conduction_band_eV": 2.56}, {"charges": "-1/-2", "above_valence_band_eV": 3.94, "below_conduction_band_eV": 0.72}]}, "ground_state": {"method": "r²SCAN+rVV10", "program": "our DFT code", "energy_above_hull_meV_per_atom": 24, "magnetic_order": "none"}, "notes_on_the_results": {"notes": ["VASP then ran DD-RSH-CAM on four of the defect's structures and on the perfect cell, with the atoms held. Those are the states that were stable in r²SCAN or might become so, and the hybrid hasn't tested any other charge. The valence-band top is the perfect cell's highest level, moved by r²SCAN's step from its k-point to the true top, and the gap of 4.7 eV is DD-RSH-CAM's by our DFT code. DD-RSH-CAM's share of exact exchange falls from 100% at short range to 27% at long range, which is the inverse of the crystal's electronic permittivity, and is half way between at 0.4 Å. In our tests DD-RSH-CAM gives Cu₂O its measured gap, but makes those of CuCl, CuBr and CuI 0.5 to 0.8 eV too wide.", "As the Fermi level rises through the gap, the defect's charge goes from 0 to −1, then −2. (0/−1) lies 2.10 eV above the valence-band top and 2.56 eV below the conduction-band bottom. (−1/−2) lies 3.94 eV above the valence-band top and 0.72 eV below the conduction-band bottom. No positive state was found to be stable in the gap.", "Counting from the valence-band top, the study from r²SCAN+rVV10's energies, in HSE06's gap of 2.9 eV, has (0/−1) at 1.46 eV; (−1/−2) at 2.51 eV. That puts (0/−1) 1.49 eV and (−1/−2) 0.43 eV below HSE06's conduction-band bottom.", "At a charge of −2, it has 2 Cu at 2.31 Å and 4 K at 2.96 to 3.05 Å. At a charge of −1, with one unpaired electron and 83% of the atoms' spin on one Cu, it has 2 Cu at 2.26 Å and 4 K at 2.98 to 3.08 Å. At a charge of 0, it has 2 Cu at 2.34 Å, 1 S at 2.55 Å and 3 K at 2.96 to 3.10 Å.", "At a charge of 0, DD-RSH-CAM leaves a force of 1.4 eV/Å, net of any in the perfect cell, on an atom, so that state might gain up to some tenths of an eV by relaxing.", "No run was made at a positive charge, since the search stops where PBEsol shows no level of the defect's own for more holes, so such a state isn't ruled out.", "The remaining notes are on the crystal's structure and ground state.", "Another structure of this formula, one from Alexandria in space group Cmcm, lies 12 meV per atom below the crystal."], "on_the_method": {"known_error": "This sort of defect wasn't checked systematically, but donors' levels deeper than 0.1 eV were 0.4 eV from measured ones on average, and anion vacancies' 0.2 eV."}}, "run_times": {"this_property": ["Our DFT code, r²SCAN DFPT permittivity and Born charges with their ground state (12 atoms, 48 k-points, further k-points of its own for the field's response): 45 s on 16 vCPUs (AMD EPYC).", "Our DFT code, RPA@r²SCAN dielectric matrix at one q-point with its ground state (12 atoms, 2 k-points, 1,431 empty bands, 150 eV screening cutoff): 36 s on 16 vCPUs (AMD EPYC).", "Our DFT code, DD-RSH-CAM single point (12 atoms, 32 k-points): 96 s on 16 vCPUs (AMD EPYC).", "Our DFT code, DD-RSH-CAM's screened stand-in single point with band energies (12 atoms, 32 k-points, bands at 1 k-point): 96 s on 16 vCPUs (AMD EPYC).", "Our DFT code, r²SCAN single point, 2 runs (12 atoms): 11 s (36 k-points) and 14 s (108 k-points) on 4 vCPUs (AMD EPYC).", "Our DFT code, r²SCAN single point with band energies (12 atoms, 36 k-points, bands at 67 k-points): 7 s on 16 vCPUs (AMD EPYC).", "Our DFT code, r²SCAN single point with band energies (12 atoms, 36 k-points, bands at 15 k-points): 12 s on 4 vCPUs (AMD EPYC).", "Our DFT code, HSE06 single point with band energies (12 atoms, 32 k-points, bands at 1 k-point): 89 s on 16 vCPUs (AMD EPYC).", "Our DFT code, r²SCAN single point with band energies (12 atoms, 64 k-points, bands at 4 k-points): 13 s on 4 vCPUs (AMD EPYC).", "Our DFT code, r²SCAN DFPT Γ-point phonons, permittivity and Born charges with their ground state (12 atoms, 48 k-points, further k-points of its own for the field's response): 76 s on 16 vCPUs (AMD EPYC).", "pydefect, finite-size charge corrections, 14 runs: 2 to 3 s each on 4 vCPUs, summing to 31 s.", "Its runs, timed or not, include those on the perfect crystal, and the semilocal search for the defect's structures."]}}